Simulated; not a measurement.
{"formula": "K2U3O8(IO3)4", "space_group": "P-1", "property": "surface energy and band edges", "of": {"face": "(0 1 0)", "termination": "O, with O at 0.50 Å and K at 0.59 Å beneath it as cut"}, "method": {"name": "r²SCAN on a slab, with HSE06 for the band edges that are marked so", "program": "dft", "known_error": "In our tests on ten faces, ionisation energies were on average 0.4 eV off in HSE06 and 0.8 in r²SCAN, and up to 1.1 and 1.7 too low (MgO), and seven faces' affinities 0.3 and 0.4 eV off on average, and up to 0.9 and 1.2; the surface energy is untested."}, "notes": ["The band edges are the crystal's own, and leave out the face's states in the gap.", "The cut breaks 6.5 K–O (2.73 to 2.85 Å) and 3.2 I–O (1.81 Å) bonds per nm², for the two new faces together.", "The slab is bare and stoichiometric. A learned potential (PET-OMat) chose its cut and starting positions, from which r²SCAN relaxed it, with its middle held. A reconstruction may have been missed.", "The remaining notes are on the crystal's structure and ground state.", "Where empty 5f levels set the gap, that in r²SCAN can be far narrower than a hybrid functional's, and we haven't tested it against measurement.", "With spin–orbit coupling a gap in r²SCAN is usually too narrow, so it needn't be nearer the real one than the gap without."], "caution": "Some of these results are doubtful; see the notes after them.", "structure": {"cell": {"a": 7.058, "b": 7.879, "c": 9.078, "alpha": 92.89, "beta": 105.37, "gamma": 91.31}, "sites": [["K", "2i", 0.25, 0.603, 0.8376], ["U", "1a", 0, 0, 0], ["U", "2i", 0.4503, 0.0843, 0.8074], ["I", "2i", 0.123, 0.797, 0.3786], ["I", "2i", 0.2923, 0.3471, 0.4357], ["O", "2i", 0.0432, 0.2832, 0.4405], ["O", "2i", 0.0472, 0.2149, 0.0816], ["O", "2i", 0.0855, 0.5919, 0.2798], ["O", "2i", 0.1077, 0.1052, 0.7099], ["O", "2i", 0.2267, 0.9044, 0.2361], ["O", "2i", 0.3088, 0.9858, 0.9856], ["O", "2i", 0.347, 0.5283, 0.5719], ["O", "2i", 0.4269, 0.1878, 0.558], ["O", "2i", 0.4282, 0.8692, 0.7246], ["O", "2i", 0.4697, 0.302, 0.8857]], "relaxed_in": "r²SCAN", "starting_structure": "a measured one from the Crystallography Open Database", "slab": {"atoms": 87, "thickness_A": 23.6, "surface_cell": {"a": 7.06, "b": 9.08, "gamma": 74.6}}}, "values": {"surface_energy_J_per_m2": 0.32, "ionisation_energy_eV": 7.49, "electron_affinity_eV": 5.13, "ionisation_energy_hse06_eV": 8.43, "electron_affinity_hse06_eV": 4.38, "gap_at_face_eV": 2.18, "filled_surface_states_above_valence_top_eV": 0.18, "tensile_surface_stress_averaged_over_directions_N_per_m": 0.6, "outer_atoms_move_out_from_slab_middle_A": {"O": 0.02}}, "ground_state": {"method": "r²SCAN", "program": "dft", "energy_above_hull_meV_per_atom": 0, "magnetic_order": "none"}, "notes_on_the_results": {"notes": ["Relaxing forms new I–O bonds of 1.78 Å in place of severed ones.", "It moves O atoms by up to 1.7 Å, so the values are of a face that has rearranged, and may no longer end as it was cut.", "The band edges in HSE06 rest on its gap for the crystal, of 4.05 eV. Spin–orbit coupling, which is left out, may narrow this gap, as it does those of UO₃'s forms by 0.4 to 1.0 eV (Wei et al., 2025). Without it, HSE06's gaps for four of those are 0.3 to 1.3 eV wider than the measured ones. A uranyl group also absorbs light from about 2.5 eV (Skrodzki et al., 2018, Sci. Rep. 8, 11629), by an excitation within the group, which a band gap leaves out.", "The values leave out spin–orbit coupling, which takes the crystal's gap from 2.36 to 1.91 eV, and can move both band edges."]}, "run_times": {"this_property": ["The learned potential PET-OMat, first guess at the structure, which DFT may not use (29 atoms): 15 s on 4 vCPUs (AMD EPYC).", "The learned potential PET-OMat, screening and relaxations of candidate slabs, 4 runs: from 3.2 min (at most 128 atoms, 1 face) to 22 min (at most 128 atoms, 16 faces) on 16 vCPUs (AMD EPYC), summing to 38 min.", "r²SCAN relaxation in a fixed cell, 6 runs (cell with vacuum): from 36 s (58 atoms, 9 k-points, 10 steps) to 2.0 min (87 atoms, 6 k-points, 7 steps) on 16 vCPUs, summing to 8.9 min.", "r²SCAN single point, 12 runs: from 6 s (29 atoms, 30 k-points) to 2.6 min (58 atoms, 4 k-points, cell with vacuum) on 16 vCPUs, summing to 8.7 min.", "r²SCAN single point with band energies, 4 runs: from 5 s (29 atoms, 24 k-points, bands at 1 k-point) to 2.2 min (87 atoms, 6 k-points, bands at 17 k-points, cell with vacuum) on 16 vCPUs, summing to 5.1 min.", "r²SCAN single point with band energies (29 atoms, 18 k-points, bands at 1 k-point): 27 s on 4 vCPUs (Intel Xeon).", "HSE06 single point with band energies (29 atoms, 24 k-points, bands at 4 k-points): 5.4 min on 32 vCPUs (Intel Xeon).", "HSE06 single point, 3 runs (58 atoms, cell with vacuum): from 34 min (2 k-points) to 2.2 h (4 k-points) on 16 vCPUs (Intel Xeon), summing to 4.9 h.", "Together these used 97 vCPU-hours.", "These runs were for 3 cuts of its faces together."]}}